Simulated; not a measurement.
{"material": "Ru(0001) on TiSi₂(010) (C54 structure)", "family": "metal films on ceramics with which they would react", "design": {"metal": "Ru(0001)", "substrate": "TiSi2(010)"}, "interface": "Ru(0001) on TiSi₂(010) (C54 structure)", "metal_structure": "hcp", "model": "A clean film on a clean face, at 0 K. It is strained to a common cell with at least six of its atoms to a layer, and never to a smaller one or a multiple of that, even where the two lattices match, so it usually meets the face at many different sites. The work of adhesion is the work to part them, or twice the metal's surface energy if that is less. The contact angle follows from it by the Young–Dupré equation.", "method": "r²SCAN+rVV10 with PAW at 450 eV, in the DFT code. The learned potential PET-MAD searched for the face's reconstruction and the film's placing, and DFT relaxed the lowest that it found, with the ceramic's lower half held and the film's outer layers rigid. There is no dipole correction. Each material's crystal and surface energy, and an insulator's band edges, were calculated once beforehand, and aren't among this design's timed runs.", "check_against_measurements": {"summary": "This method failed its check. On 45 pairs that would react, changes in the work of adhesion were 1.3 J/m² from those of liquid drops, mostly read at second hand, where 0.45 was allowed and predicting none gives 0.94. Under half of the large changes had the right sign. The drops' works were divided by 0.78, for temperature. A real drop lies on the products of its reaction, while this film lies on the unreacted crystal. The angle was not scored, and the height and any barrier are unchecked.", "properties": {}}, "work_of_adhesion_J_per_m2": 4.68, "work_to_part_J_per_m2": 4.68, "work_to_part_before_sides_relax_J_per_m2": 5.09, "work_to_part_by_PET_MAD_J_per_m2": 3.71, "contact_angle_degrees": 64, "metal_surface_energy_J_per_m2": 3.24, "ceramic_surface_energy_mean_of_both_faces_J_per_m2": 2.17, "first_layer_above_highest_ceramic_atom_angstrom": 1.8, "first_layer_to_nearest_ceramic_atom": {"Ru–Si": {"least_angstrom": 2.31, "mean_angstrom": 2.45}, "Ru–Ti": {"least_angstrom": 2.47, "mean_angstrom": 2.86}}, "in_the_top_angstrom_of_a_cell_of_the_bare_face": "1 Si and 1 Ti", "area_angstrom2": 81.2, "film_principal_strains": [0.0115, -0.0183], "angle_as_laid_between_film_shortest_in_plane_bond_and_face_shortest_repeat_degrees": 14.3, "k_mesh": [3, 3, 1], "crystals": ["TiSi₂ is indexed in Fddd, with a = 4.771 Å, b = 8.210 Å, c = 8.514 Å, as DFT relaxed it. It started from the Crystallography Open Database's entry 1532210, which PET-MAD relaxed first."], "structure_relaxed_by_PET_MAD": {"cell_angstrom": [[9.541, 0.0, 0.0], [-4.771, 8.514, 0.0], [0.0, 0.0, 26.359]], "elements": ["Si", "Si", "Si", "Si", "Ti", "Ti", "Ti", "Ti", "Si", "Si", "Si", "Si", "Si", "Si", "Si", "Si", "Ti", "Ti", "Ti", "Ti", "Si", "Si", "Si", "Si", "Si", "Si", "Si", "Si", "Ti", "Ti", "Ti", "Ti", "Si", "Si", "Si", "Si", "Si", "Si", "Si", "Si", "Ti", "Ti", "Ti", "Ti", "Si", "Si", "Si", "Si", "Ru", "Ru", "Ru", "Ru", "Ru", "Ru", "Ru", "Ru", "Ru", "Ru", "Ru", "Ru", "Ru", "Ru", "Ru", "Ru", "Ru", "Ru", "Ru", "Ru", "Ru", "Ru", "Ru", "Ru", "Ru", "Ru", "Ru", "Ru", "Ru", "Ru", "Ru", "Ru", "Ru", "Ru", "Ru", "Ru", "Ru", "Ru", "Ru", "Ru", "Ru", "Ru", "Ru", "Ru", "Ru", "Ru", "Ru", "Ru", "Ru", "Ru", "Ru", "Ru"], "positions_angstrom": [[-2.183, 8.292, 5.5], [0.202, 4.036, 5.5], [2.588, 8.292, 5.5], [4.973, 4.036, 5.5], [8.311, 2.076, 6.058], [5.926, 6.332, 6.058], [3.541, 2.076, 6.058], [1.155, 6.332, 6.058], [0.06, 0.004, 6.697], [-2.326, 4.261, 6.697], [4.83, 0.004, 6.697], [2.445, 4.261, 6.697], [1.152, 2.168, 7.199], [-1.233, 6.425, 7.199], [5.923, 2.168, 7.199], [3.538, 6.425, 7.199], [2.358, 0.022, 8.166], [-0.028, 4.279, 8.166], [7.128, 0.022, 8.166], [4.743, 4.279, 8.166], [-1.193, 2.128, 8.786], [-3.578, 6.386, 8.786], [3.578, 2.128, 8.786], [1.193, 6.386, 8.786], [9.517, -0.014, 9.349], [7.141, 4.268, 9.32], [4.768, 0.006, 9.371], [2.318, 4.278, 9.35], [1.133, 2.113, 10.121], [-1.212, 6.416, 10.061], [5.99, 2.137, 10.025], [3.624, 6.345, 10.195], [2.57, 0.181, 10.82], [-0.077, 4.211, 10.779], [7.096, 0.041, 10.772], [4.406, 3.906, 10.737], [-1.233, 2.13, 11.522], [-3.28, 6.681, 11.457], [3.459, 2.095, 12.378], [2.239, 6.833, 12.437], [4.485, 8.225, 12.223], [7.199, 4.45, 12.123], [0.043, 8.518, 12.213], [2.146, 4.255, 12.17], [1.043, 1.81, 12.701], [-0.19, 5.965, 12.547], [6.029, 2.29, 12.538], [4.686, 5.317, 12.637], [1.77, 15.431, 13.944], [3.635, 13.461, 14.5], [4.356, 16.055, 14.529], [4.825, 8.942, 14.568], [5.511, 11.638, 14.564], [6.23, 14.154, 14.41], [11.715, 8.295, 14.365], [7.366, 9.542, 14.435], [8.095, 12.201, 14.363], [8.79, 14.928, 14.538], [9.869, 10.174, 14.529], [1.127, 12.758, 14.429], [3.058, 10.862, 14.071], [2.167, 13.968, 16.541], [3.989, 11.968, 16.596], [4.753, 14.586, 16.616], [0.388, 15.914, 16.6], [5.879, 10.051, 16.61], [6.633, 12.675, 16.59], [7.294, 15.294, 16.578], [7.662, 8.031, 16.586], [8.408, 10.686, 16.591], [9.165, 13.306, 16.589], [10.267, 8.701, 16.592], [11.021, 11.306, 16.579], [3.268, 9.391, 16.566], [1.83, 15.471, 18.731], [3.665, 13.506, 18.731], [4.399, 16.126, 18.731], [4.766, 8.922, 18.731], [5.5, 11.542, 18.731], [6.234, 14.161, 18.731], [11.739, 8.267, 18.731], [7.335, 9.577, 18.731], [8.069, 12.197, 18.731], [8.803, 14.816, 18.731], [9.904, 10.232, 18.731], [1.096, 12.852, 18.731], [2.931, 10.887, 18.731], [2.197, 13.943, 20.859], [4.032, 11.978, 20.859], [4.766, 14.598, 20.859], [0.362, 15.908, 20.859], [5.867, 10.014, 20.859], [6.601, 12.633, 20.859], [7.335, 15.253, 20.859], [7.702, 8.049, 20.859], [8.436, 10.669, 20.859], [9.17, 13.288, 20.859], [10.271, 8.704, 20.859], [11.005, 11.324, 20.859], [3.298, 9.359, 20.859]]}, "structure_relaxed_by_DFT": {"cell_angstrom": [[9.541, 0.0, 0.0], [-4.771, 8.514, 0.0], [0.0, 0.0, 26.359]], "elements": ["Si", "Si", "Si", "Si", "Ti", "Ti", "Ti", "Ti", "Si", "Si", "Si", "Si", "Si", "Si", "Si", "Si", "Ti", "Ti", "Ti", "Ti", "Si", "Si", "Si", "Si", "Si", "Si", "Si", "Si", "Ti", "Ti", "Ti", "Ti", "Si", "Si", "Si", "Si", "Si", "Si", "Si", "Si", "Ti", "Ti", "Ti", "Ti", "Si", "Si", "Si", "Si", "Ru", "Ru", "Ru", "Ru", "Ru", "Ru", "Ru", "Ru", "Ru", "Ru", "Ru", "Ru", "Ru", "Ru", "Ru", "Ru", "Ru", "Ru", "Ru", "Ru", "Ru", "Ru", "Ru", "Ru", "Ru", "Ru", "Ru", "Ru", "Ru", "Ru", "Ru", "Ru", "Ru", "Ru", "Ru", "Ru", "Ru", "Ru", "Ru", "Ru", "Ru", "Ru", "Ru", "Ru", "Ru", "Ru", "Ru", "Ru", "Ru", "Ru", "Ru", "Ru"], "positions_angstrom": [[-2.183, 8.292, 5.5], [0.202, 4.036, 5.5], [2.588, 8.292, 5.5], [4.973, 4.036, 5.5], [8.311, 2.076, 6.058], [5.926, 6.332, 6.058], [3.541, 2.076, 6.058], [1.155, 6.332, 6.058], [0.06, 0.004, 6.697], [-2.326, 4.261, 6.697], [4.83, 0.004, 6.697], [2.445, 4.261, 6.697], [1.152, 2.168, 7.199], [-1.233, 6.425, 7.199], [5.923, 2.168, 7.199], [3.538, 6.425, 7.199], [2.358, 0.022, 8.166], [-0.028, 4.279, 8.166], [7.128, 0.022, 8.166], [4.743, 4.279, 8.166], [-1.193, 2.128, 8.786], [-3.578, 6.386, 8.786], [3.578, 2.128, 8.786], [1.193, 6.386, 8.786], [9.553, -0.022, 9.365], [7.125, 4.279, 9.368], [4.776, -0.001, 9.38], [2.35, 4.276, 9.381], [1.165, 2.141, 10.036], [-1.216, 6.408, 10.062], [5.969, 2.137, 10.051], [3.576, 6.378, 10.138], [2.557, 0.225, 10.787], [-0.118, 4.146, 10.732], [7.284, 0.123, 10.761], [4.521, 4.049, 10.808], [-1.166, 2.114, 11.714], [-2.247, 6.996, 12.402], [3.51, 2.182, 12.199], [2.299, 6.998, 12.432], [4.906, 8.356, 12.091], [7.112, 4.343, 12.084], [0.067, 8.438, 12.11], [2.194, 4.437, 12.125], [1.105, 2.136, 12.595], [-0.146, 5.788, 12.398], [6.039, 2.062, 12.554], [4.915, 5.806, 12.398], [1.412, 15.729, 14.448], [3.261, 13.74, 14.379], [3.956, 16.325, 14.399], [4.355, 9.237, 14.358], [5.107, 11.859, 14.427], [5.877, 14.399, 14.374], [11.346, 8.564, 14.296], [6.971, 9.78, 14.453], [7.712, 12.392, 14.414], [8.441, 15.072, 14.335], [9.452, 10.444, 14.424], [0.718, 13.061, 14.391], [2.583, 11.159, 14.391], [1.778, 14.184, 16.525], [3.618, 12.256, 16.555], [4.365, 14.856, 16.543], [-0.077, 16.196, 16.514], [5.452, 10.287, 16.519], [6.206, 12.897, 16.514], [6.933, 15.539, 16.501], [7.291, 8.284, 16.556], [8.024, 10.922, 16.568], [8.755, 13.554, 16.524], [9.866, 8.938, 16.515], [10.602, 11.572, 16.518], [2.881, 9.614, 16.546], [1.424, 15.724, 18.639], [3.259, 13.759, 18.639], [3.993, 16.379, 18.639], [4.36, 9.174, 18.639], [5.094, 11.794, 18.639], [5.828, 14.414, 18.639], [11.332, 8.52, 18.639], [6.928, 9.829, 18.639], [7.662, 12.449, 18.639], [8.396, 15.069, 18.639], [9.497, 10.484, 18.639], [0.69, 13.104, 18.639], [2.525, 11.139, 18.639], [1.791, 14.196, 20.767], [3.626, 12.231, 20.767], [4.36, 14.85, 20.767], [-0.044, 16.16, 20.767], [5.46, 10.266, 20.767], [6.194, 12.886, 20.767], [6.928, 15.505, 20.767], [7.295, 8.301, 20.767], [8.029, 10.921, 20.767], [8.763, 13.541, 20.767], [9.864, 8.956, 20.767], [10.598, 11.576, 20.767], [2.892, 9.611, 20.767]]}, "notes_on_the_results": {"warnings": ["Relaxed from where they part, the two sides would give 4.74 J/m². The work to part is less, since a side lies lower when it's relaxed as it was first made.", "The ceramic itself would cleave for less than the work of adhesion, at 4.33 J/m².", "By PET-MAD's energies of known phases, these two would react, by 0.59 eV an atom. This is their contact before any new phase has grown."]}, "run_times": ["search of a film's placings with PET-MAD (100 atoms): 93 s on 16 vCPUs (AMD EPYC).", "r²SCAN+rVV10 relaxation of a slab, 5 runs (48 to 100 atoms): 27 to 1,313 s each on 16 vCPUs (AMD EPYC, Intel Xeon)."]}